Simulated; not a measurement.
{"formula": "YPt2Ga3", "space_group": "P6/mmm", "property": "plasma frequency and Fermi velocity", "method": {"name": "r²SCAN", "program": "The DFT code and BoltzTraP2 26.3.1", "known_error": "In our tests on 28 metals, its plasma frequencies missed the measured ones by 13% in the median and were mostly too high, most of all in the magnets Fe and FeSn, at 1.7 and 2.6 times the measured."}, "notes": ["BoltzTraP2 interpolated the bands from 396 irreducible k-points. The sums over the Fermi surface are at 300 K, without spin–orbit coupling. The plasma frequency is Drude's, unscreened. All electrons are taken to have one mean free path λ, which isn't calculated. Correlations that make electrons heavier are left out."], "structure": {"cell": {"a": 5.341, "c": 4.231}, "sites": [["Y", "1a", 0, 0, 0], ["Pt", "2c", "1/3", "2/3", 0], ["Ga", "3g", 0.5, 0, 0.5]], "relaxed_in": "r²SCAN", "starting_structure": "a calculated one from the Alexandria database"}, "values": {"plasma_frequency_eV": 5.62, "rms_fermi_velocity_1e5_m_per_s": 7.99, "resistivity_times_mean_free_path_1e-16_ohm_m2": 13.7, "lowest_plasma_frequency_eV": 5.49, "highest_plasma_frequency_eV": 5.87, "resistivity_times_mean_free_path_along_best_axis_1e-16_ohm_m2": 13.5, "resistivity_times_mean_free_path_along_worst_axis_1e-16_ohm_m2": 14.3}, "ground_state": {"method": "r²SCAN", "program": "dft", "energy_above_hull_meV_per_atom": 84, "magnetic_order": "none"}, "notes_on_the_results": {"notes": ["The plasma frequency is 5.49 eV in the ab plane and 5.87 along c, with a root mean square of 5.62. On their own k-mesh, these sums have 0.33 states per eV and atom at the Fermi level.", "The resistivity times λ is 13.5 × 10⁻¹⁶ Ω m² in the ab plane and 14.3 along c, with a harmonic mean of 13.7."]}, "run_times": {"this_property": ["r²SCAN single point with band energies, 4 runs (6 atoms, 576 k-points): from 12 s (bands at 72 k-points) to 18 s (bands at 320 k-points) on 4 vCPUs (Intel Xeon), summing to 57 s.", "r²SCAN single point with band energies (6 atoms, 576 k-points, bands at 396 k-points): 7 s on 16 vCPUs (Intel Xeon).", "BoltzTraP2, band interpolation and Boltzmann transport, 3 runs (6 atoms, 5 bands): from 13 s (72 irreducible k-points) to 17 s (171 irreducible k-points) on 4 vCPUs (AMD EPYC), summing to 46 s.", "Together these used 8.7 vCPU-minutes."]}}